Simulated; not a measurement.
{"formula": "Mg6CdZnO8", "space_group": "P4/mmm", "property": "point defect", "of": {"defect": "Dy on Cd's site"}, "method": {"name": "HSE06 supercell at one k-point, with the atoms held where r²SCAN left them after a search in PBEsol, and corrected for its size, with the 4f electrons of Dy held in the core, as many as Dy³⁺ has", "program": "VASP 6.6.1, with our DFT code for the band gap and the permittivities, and pydefect 0.10.1 for the correction", "known_error": "This sort of defect wasn't checked systematically, but donors' levels deeper than 0.1 eV were 0.3 eV from measured ones on average, and anion vacancies' 0.5 eV; any level at which the 4f shell of Dy gains or loses an electron is missing, and so is any charge that needs one."}, "notes": ["Charges from +1 to −1 were calculated, in a supercell of 80 atoms whose images lie 9.6 Å apart. There, at one mean-value k-point, away from Γ, VASP relaxed ten defect structures with PBEsol, and then, with r²SCAN, the best at each charge that the defect held. A relaxation stops, often at its first step in the second functional, once it is predicted to gain under 4 meV more in the first or 8 meV in the second, and that gain is counted. One that runs out of steps may have up to 50 meV left. The size correction (after Kumagai and Oba) uses a static permittivity of 12.9 to 15.3 by axis.", "Only the nearest neighbours are listed, so longer bonds may be left out.", "The remaining notes are on the crystal's structure and ground state.", "The gap of an oxide of Zn, Cd, In or tetravalent Sn in r²SCAN is often half the real one."], "caution": "Some of these results are doubtful; see the notes after them.", "structure": {"cell": {"a": 4.32, "c": 8.57}, "sites": [["Mg", "1a", 0, 0, 0], ["Mg", "1b", 0, 0, 0.5], ["Mg", "4i", 0, 0.5, 0.2565], ["Cd", "1c", 0.5, 0.5, 0], ["Zn", "1d", 0.5, 0.5, 0.5], ["O", "2e", 0, 0.5, 0.5], ["O", "2f", 0, 0.5, 0], ["O", "2g", 0, 0, 0.25], ["O", "2h", 0.5, 0.5, 0.2651]], "relaxed_in": "r²SCAN", "starting_structure": "a calculated one from the Materials Project"}, "values": {"host_band_gap_eV": 2.96, "stable_charges": [1, 0], "further_charges_may_be_stable": true, "transition_levels": [{"charges": "+1/0", "above_valence_band_eV": 2.94, "below_conduction_band_eV": 0.02, "kind": "shallow donor"}]}, "ground_state": {"method": "r²SCAN", "program": "our DFT code", "energy_above_hull_meV_per_atom": 79, "magnetic_order": "none"}, "notes_on_the_results": {"notes": ["VASP then ran HSE06 on two of the defect's structures and on the perfect cell, with the atoms held. Those are the states that were stable in r²SCAN or might become so, and the hybrid hasn't tested any other charge. The valence-band top is the perfect cell's highest level, moved by r²SCAN's step from its k-point to the true top, and the gap of 3.0 eV is HSE06's by our DFT code.", "As the Fermi level rises through the gap, the defect's charge goes from +1 to 0. (+1/0) is shallow: no deeper state of its electron was found, and a hydrogen-like model with a calculated band mass of 0.3 free-electron masses binds it by roughly 0.019 eV. No negative state was found to be stable in the gap.", "Counting from the valence-band top, the study from r²SCAN's energies, in the same gap, has (+1/0) shallow, about 0.019 eV from the conduction-band bottom by a hydrogen-like model.", "At a charge of +1, it has 6 O at 2.14 to 2.21 Å, where Cd had 6 O at 2.16 to 2.27 Å.", "In HSE06 some of the charge is in a band at a charge of 0, so that state is left out.", "The 4f electrons of Dy are held in the core, so any band edge, level or trapping that they would bring is left out. At a charge of −1 the extra electrons spread widely from each of the search's usual starting structures that settled in PBEsol, whose conduction band lies too low. So four distorted starting structures were relaxed again at a k-point where that band lies 1.18 eV higher. None gave a settled structure with those electrons localised in the gap. A DX centre isn't ruled out.", "These further numbers aren't settled. A state at a charge of 0 isn't counted, since some of the charge is in a band. If it is counted, then by HSE06's own states, at +1 and 0, (+1/0) lies 0.75 eV inside the conduction band. The energy of so spread an electron depends on the cell. At its one k-point, the perfect crystal's lowest empty level lies 0.94 eV above the conduction-band bottom, and the electron gains up to 0.16 eV by exchange with itself.", "A shallow level's depth isn't the hybrid's own, since the model takes its mass and permittivity from the study in r²SCAN. HSE06 often makes so wide a gap too narrow, by a few tenths of an eV or, in the widest, by over 2 eV, so levels may lie further from one edge or both than is given, and one just inside the true gap may be missed.", "Another form of this crystal is 1 meV per atom lower, so this one may be unstable to a distortion that this supercell can't hold."]}, "run_times": {"this_property": ["Our DFT code, r²SCAN single point (16 atoms, 64 k-points): 8 s on 4 vCPUs (Intel Xeon).", "Our DFT code, HSE06 single point (16 atoms, 64 k-points): 21 s on 16 vCPUs (Intel Xeon).", "Our DFT code, r²SCAN single point with band energies (16 atoms, 128 k-points, bands at 4 k-points): 10 s on 4 vCPUs (Intel Xeon).", "Our DFT code, r²SCAN DFPT Γ-point phonons, permittivity and Born charges with their ground state (16 atoms, 64 k-points, further k-points of its own for the field's response): 37 s on 16 vCPUs (AMD EPYC).", "pydefect, finite-size charge corrections, 10 runs: 2 to 4 s each on 4 vCPUs, summing to 27 s.", "Its runs, timed or not, include those on the perfect crystal, and the semilocal search for the defect's structures."]}}